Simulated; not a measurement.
{"formula": "LaNi5Sn", "space_group": "P6_3/mmc", "property": "vacancy", "of": {"defect": "La vacancy", "site": ["La", "2c", "1/3", "2/3", 0.25], "ends_as": "Ni on La's site, 4.9 Å from a vacancy of Ni", "charge": 0}, "method": {"name": "r²SCAN supercell, relaxed in a fixed cell", "program": "dft", "known_error": "In 25 pure metals the vacancy's energy was 0.3 eV from the measured one on average and up to 1.1 eV off; no alloy or metallic compound was checked, and of magnetic compounds only two oxides, whose O vacancies were 0.3 and 0.9 eV too high."}, "notes": ["Those differ slightly, which adds to the error of any difference between the runs, and can by itself fail a check.", "It is in an antiferromagnetic supercell of 84 atoms that repeats every 8.5 Å.", "In the compound the chemical potential of La is at most its element's, and wherever it is lower, the vacancy costs less by as much.", "An element's sites are numbered in the order in which the structure lists them.", "The values leave out spin–orbit coupling.", "The remaining notes are on the crystal's structure and ground state.", "r²SCAN can give a metal moments that are too large, or that the real one lacks, and can choose the wrong order."], "caution": "The crystal's structure or ground state is in some doubt; see the notes after the results.", "structure": {"cell": {"a": 4.919, "c": 19.723}, "sites": [["La", "2a", 0, 0, 0], ["La", "2c", "1/3", "2/3", 0.25], ["Ni", "2b", 0, 0, 0.25], ["Ni", "2d", "1/3", "2/3", 0.75], ["Ni", "4f", "1/3", "2/3", 0.5451], ["Ni", "12k", 0.1665, 0.333, 0.6472], ["Sn", "4f", "1/3", "2/3", 0.0875]], "relaxed_in": "r²SCAN", "starting_structure": "a calculated one from the Materials Project"}, "values": {"formation_energy_with_its_atom_put_in_its_element_eV": 3.21, "the_same_with_no_atom_moved_eV": 4.88, "element_as": "double hcp La (space group P6_3/mmc)", "change_of_net_moment_muB": 2.8}, "ground_state": {"method": "r²SCAN", "program": "dft", "energy_above_hull_meV_per_atom": 23, "magnetic_order": "antiferromagnetic", "kind_of_order_is_decided_in_this_method": false}, "notes_on_the_results": {"notes": ["Of the sites that DFT relaxed, the cheapest is La2.", "Relaxing moves the nearest atoms: 18 Ni by between 0.43 Å inwards and 0.07 Å outwards; 2 Sn by between 0.27 Å inwards and 0.03 Å outwards. One Ni atom moves into the empty site and leaves its own, so the defect is an antisite, 4.9 Å from a vacancy of Ni. The distances that shorten by 0.4 Å or more, to under 3.6 Å, are 1 Ni–Sn from 2.96 to 2.47 Å, 4 Ni–Ni from 2.84 to 2.43 Å, 1 Ni–Ni from 4.04 to 2.53 Å, 2 Ni–Ni from 6.37 to 2.56 Å, 2 Ni–Ni from 4.94 to 2.57 Å, 1 Ni–Ni from 6.97 to 2.60 Å and 4 more, which may include new bonds.", "A learned potential (PET-OMat) gave DFT its first guesses. It also pushed the atoms around this vacancy to look for other minima, and the lowest that it reached in that way led DFT to a higher form. The potential also relaxed nearby atoms of other elements into the empty site. Only its lowest result was a further starting structure for DFT, with one Ni moved in from 4.9 Å away, though the nearest Ni lies at 2.8 Å. That led to the lowest form, in which that Ni ends 0.8 Å from the site. A form with the site still empty could persist behind a barrier, which wasn't calculated. Such a starting structure might lower another site too. Such a search can miss a still lower form. Also relaxed: La1, 0.46 eV higher (its largest move is Ni's 0.24 Å); La2 from its first guess, 0.59 eV higher (its largest move is Ni's 0.40 Å); La2 from a pushed guess, 0.81 eV higher (its largest move is Ni's 2.91 Å and its shortest new contact is Ni–Ni at 2.43 Å). Part of that comparison is only on the relaxation's coarser k-points.", "The remaining notes are on the crystal's structure and ground state.", "The magnetic order is undecided, since the lowest states are too close to rank with confidence."]}, "run_times": {"this_property": ["The learned potential PET-OMat, relaxations of a supercell with a vacancy (83 atoms, 2 defect positions): 2.0 min on 16 vCPUs (AMD EPYC).", "r²SCAN relaxation in a fixed cell, 4 runs (83 atoms, 32 k-points, spin-polarised): from 90 s (4 steps) to 5.8 min (5 steps) on 16 vCPUs (AMD EPYC), summing to 15 min.", "r²SCAN single point, 5 runs (spin-polarised): from 37 s (28 atoms, 96 k-points) to 7.4 min (83 atoms, 147 k-points) on 16 vCPUs (AMD EPYC), summing to 15 min.", "r²SCAN relaxation in a fixed cell (83 atoms, 32 k-points, spin-polarised, 4 steps): 14 min on 16 vCPUs (Intel Xeon).", "r²SCAN relaxation in a fixed cell (84 atoms, 32 k-points, spin-polarised, 6 steps): 9.9 min on 32 vCPUs (Intel Xeon).", "r²SCAN single point (83 atoms, 32 k-points, spin-polarised): 2.5 h on 16 vCPUs (Intel Xeon).", "r²SCAN single point (83 atoms, 147 k-points, spin-polarised): 27 min on 32 vCPUs (Intel Xeon).", "r²SCAN single point (83 atoms, 32 k-points, spin-polarised): 9.3 min on 16 vCPUs (Intel Xeon).", "Together these used 74 vCPU-hours.", "Its runs, timed or not, include those on the perfect crystal, but not any shared ones behind its element's energy.", "Besides those, the learned potential PET-OMat, relaxations with an atom of another element moved into the empty site: 19 min on 16 vCPUs (AMD EPYC), for 64 vacancies at once."]}}